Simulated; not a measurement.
{"formula": "HgC4N2H4Cl2", "space_group": "C2/m", "property": "Bader charges", "method": {"name": "r²SCAN+rVV10, with Bader's analysis of the density", "program": "our DFT code", "known_error": "In our tests on over 100 crystals, our DFT code's and VASP's mean charges of an element differed by 0.01 e in the median, and by about 0.3 e at most, in perchlorates, where our DFT code's match a calculation with all the electrons."}, "notes": ["A Bader charge is not an oxidation state: in a salt it's usually smaller, and in an alloy it also counts how the atoms share the space.", "Our own script averages the atoms' charges, and gives any maximum of the density on a bond between two like atoms of a non-metal or metalloid to those atoms.", "The values leave out spin–orbit coupling.", "The remaining notes are on the crystal's structure and ground state.", "The gap in r²SCAN+rVV10 is typically 20 to 30% too narrow, by our tests."], "caution": "The crystal's structure or ground state is in some doubt; see the notes after the results.", "values": {"mean_charges_e": {"Hg": 0.98, "C": 0.56, "N": -1.29, "H": 0.14, "Cl": -0.6}, "mean_basin_volumes_Å3": {"Hg": 19.2, "C": 9.6, "N": 13.5, "H": 5.6, "Cl": 30.1}}, "structure": {"cell": {"a": 11.702, "b": 7.568, "c": 3.786, "beta": 94.99}, "sites": [["Hg", "2a", 0, 0, 0], ["C", "8j", 0.0904, 0.4083, 0.9047], ["N", "4g", 0, 0.3185, 0], ["H", "8j", 0.1629, 0.3335, 0.8249], ["Cl", "4i", 0.1631, 0, 0.5436]], "relaxed_in": "r²SCAN+rVV10", "starting_structure": "a measured one from the Crystallography Open Database"}, "ground_state": {"method": "r²SCAN+rVV10", "program": "our DFT code", "energy_above_hull_meV_per_atom": 259, "magnetic_order": "none"}, "notes_on_the_results": {"notes": ["The remaining notes are on the crystal's structure and ground state.", "Its volume ends 6% smaller than in the measured structure from which it began. The calculation leaves out thermal and zero-point expansion.", "Learned potentials relaxed some other structures of this formula and put them higher, and DFT didn't calculate them, so one may still be lower."]}, "run_times": {"this_property": ["Our DFT code, r²SCAN+rVV10 single point with Bader charges (13 atoms, 240 k-points): 8 s on 16 vCPUs (AMD EPYC)."]}}